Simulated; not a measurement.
{"formula": "Bi2MnGeS6", "space_group": "R3", "property": "electric field gradients and quadrupole couplings", "method": {"name": "r²SCAN", "program": "dft", "known_error": "In our tests on 74 crystals, none a known magnet or with a U, 83 quadrupole couplings lay typically 10% from the measured ones, but small ones can be far off, and in four salts with nearly degenerate d orbitals Fe's Mössbauer splittings were mostly 1.6 to 3 times too large."}, "notes": ["The gradients are for atoms at rest. Vzz is the tensor's principal value of largest size. A coupling is the size of eQVzz/h, for the isotope's tabulated quadrupole moment Q (Stone, IAEA, INDC(NDS)-0833, 2021, and for Bi arXiv:2503.19488). A site's number counts its element's sites in the structure's order. The gradients are calculated with harder PAW data than usual, which can change the gradients at elements other than Bi by about a tenth.", "Spin–orbit coupling is left out, which can move the gradients at and beside Bi. In our tests it moved some heavy elements' by next to nothing, and Bi's in Bi₂Se₃ by over half.", "The remaining notes are on the crystal's structure and ground state.", "Without spin–orbit coupling, the gap in r²SCAN of a compound of Pb, Bi or Po can be far wider than the real one, as it is in PbTe and Bi₂Te₃.", "r²SCAN can choose the wrong magnetic order, or give one to a crystal that really has none."], "caution": "Some of these results are doubtful; see the notes after them.", "structure": {"cell": {"a": 6.749, "c": 17.117}, "sites": [["Bi", "3a", 0, 0, 0], ["Bi", "3a", 0, 0, 0.5018], ["Mn", "3a", 0, 0, 0.7111], ["Ge", "3a", 0, 0, 0.2063], ["S", "9b", -0.0224, 0.5865, 0.4454], ["S", "9b", 0.0785, 0.337, 0.2782]], "relaxed_in": "r²SCAN", "starting_structure": "a calculated one from the Alexandria database"}, "values": {"sites": {"Bi1": {"Vzz_1e21_V_per_m2": -13.3, "asymmetry": 0.07, "Vzz_axis": "along c", "isotope": "209Bi", "quadrupole_coupling_size_MHz": 135, "highest_NQR_line_MHz": 22.5}, "Bi2": {"Vzz_1e21_V_per_m2": -5.38, "asymmetry": 0.19, "Vzz_axis": "along c", "isotope": "209Bi", "quadrupole_coupling_size_MHz": 54.9, "highest_NQR_line_MHz": 9.13}, "Mn": {"Vzz_1e21_V_per_m2": 1.24, "asymmetry": 0.25, "isotope": "55Mn", "quadrupole_coupling_size_MHz": 9.87, "highest_NQR_line_MHz": 2.92}, "Ge": {"Vzz_1e21_V_per_m2": 0.64, "asymmetry": 0.48, "isotope": "73Ge", "quadrupole_coupling_size_MHz": 3.03, "highest_NQR_line_MHz": 0.495}, "S1": {"Vzz_1e21_V_per_m2": -6.7, "asymmetry": 0.69, "isotope": "33S", "quadrupole_coupling_size_MHz": 11.2, "highest_NQR_line_MHz": 6.05}, "S2": {"Vzz_1e21_V_per_m2": 9.0, "asymmetry": 0.82, "isotope": "33S", "quadrupole_coupling_size_MHz": 15.1, "highest_NQR_line_MHz": 8.36}}}, "ground_state": {"method": "r²SCAN", "program": "dft", "energy_above_hull_meV_per_atom": 123, "magnetic_order": "antiferromagnetic"}, "notes_on_the_results": {"notes": ["By Löwdin's projections, Bi1's p orbital along the axis of Vzz holds 0.73 electrons, and the two across it 0.70 each on average; Bi2's p orbital along the axis of Vzz holds 0.72 electrons, and the two across it 0.70 each on average. These counts move charge from anions to cations, so they compare only between sites with like neighbours, and to about 0.03 electron. In our tests an imbalance of under 0.2 electron followed the gradient poorly.", "The gradients are those of the magnetic state, whose order, uneven filling of the orbitals or slight distortion can give a site a gradient or an asymmetry that the structure's symmetry forbids. Where it makes a site's atoms differ, the largest is given. Vzz runs from −6.70 to −5.93 at S1 and from +8.45 to +9.00 at S2. An NQR line leaves out the hyperfine field of that order, which would split it.", "Where the asymmetry is near 1, Vzz's sign and axis say little.", "The remaining notes are on the crystal's structure and ground state.", "In its magnetic order, a distortion strains the crystal by up to 0.5% and shifts atoms by up to 0.01 Å, which is averaged out in the structure that is given."]}, "run_times": {"this_property": ["r²SCAN single point with electric field gradients (20 atoms, 90 k-points, spin-polarised, 800 eV cutoff): 61 s on 16 vCPUs (AMD EPYC).", "r²SCAN single point (20 atoms, 90 k-points, spin-polarised): 56 s on 16 vCPUs (AMD EPYC).", "Together these used 31 vCPU-minutes."]}}